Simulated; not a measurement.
{"formula": "Sr3Mg2Bi4", "space_group": "C2/m", "property": "electric field gradients and quadrupole couplings", "method": {"name": "r²SCAN+rVV10", "program": "dft", "known_error": "In our tests on 74 crystals, 83 quadrupole couplings of various elements lay typically 10% from the measured ones, and within 25% four times in five, though small ones can be far off."}, "notes": ["The gradients are for atoms at rest. Vzz is the tensor's principal value of largest size. A coupling is the size of eQVzz/h, for the isotope's tabulated quadrupole moment Q (Stone, IAEA, INDC(NDS)-0833, 2021, and for Bi arXiv:2503.19488). A site's number counts its element's sites in the structure's order. The gradients are calculated with harder PAW data than usual, which can change the gradients at elements other than Bi by about a tenth.", "Spin–orbit coupling is left out, which can move the gradients at and beside Bi. In our tests it moved some heavy elements' by next to nothing, and Bi's in Bi₂Se₃ by over half."], "caution": "Some of these results are doubtful; see the notes after them.", "structure": {"cell": {"a": 14.62, "b": 4.584, "c": 10.176, "beta": 118.95}, "sites": [["Sr", "2a", 0, 0, 0], ["Sr", "4i", 0.379, 0, 0.2969], ["Mg", "4i", 0.3078, 0, 0.6385], ["Bi", "4i", 0.0835, 0, 0.3962], ["Bi", "4i", 0.3065, 0, 0.9242]], "relaxed_in": "r²SCAN+rVV10", "starting_structure": "a calculated one from the Alexandria database"}, "values": {"sites": {"Sr1": {"Vzz_1e21_V_per_m2": 2.79, "asymmetry": 0.5, "isotope": "87Sr", "quadrupole_coupling_size_MHz": 20.5, "highest_NQR_line_MHz": 3.35}, "Sr2": {"Vzz_1e21_V_per_m2": 2.3, "asymmetry": 0.05, "isotope": "87Sr", "quadrupole_coupling_size_MHz": 17.0, "highest_NQR_line_MHz": 2.83}, "Mg": {"Vzz_1e21_V_per_m2": 0.26, "asymmetry": 0.6, "isotope": "25Mg", "quadrupole_coupling_size_MHz": 1.23, "highest_NQR_line_MHz": 0.348}, "Bi1": {"Vzz_1e21_V_per_m2": 22.2, "asymmetry": 0.13, "Vzz_axis": "at 53° to its shortest bond (to Mg)", "isotope": "209Bi", "quadrupole_coupling_size_MHz": 226, "highest_NQR_line_MHz": 37.7}, "Bi2": {"Vzz_1e21_V_per_m2": -59.1, "asymmetry": 0.38, "Vzz_axis": "at 60° to its shortest bond (to Mg)", "isotope": "209Bi", "quadrupole_coupling_size_MHz": 604, "highest_NQR_line_MHz": 99.4}}}, "ground_state": {"method": "r²SCAN+rVV10", "program": "dft", "energy_above_hull_meV_per_atom": 98, "magnetic_order": "none"}, "notes_on_the_results": {"notes": ["By Löwdin's projections, Bi1's p orbital along the axis of Vzz holds 1.37 electrons, and the two across it 1.48 each on average; Bi2's p orbital along the axis of Vzz holds 1.45 electrons, and the two across it 1.19 each on average. These counts move charge from anions to cations, so they compare only between sites with like neighbours, and to about 0.03 electron. In our tests such counts followed large changes of a gradient, but not always those of about 10%.", "At Sr1, Sr2 and Mg, a coarser mesh of k-points may change the gradient by up to a quarter, or by 0.04 × 10²¹ V/m² where it is small.", "The remaining notes are on the crystal's structure and ground state.", "Another structure of this formula, one from Alexandria in space group C2/m too but with its atoms arranged differently, lies 73 meV per atom below the crystal."]}, "run_times": {"this_property": ["r²SCAN+rVV10 single point with electric field gradients, 2 runs (9 atoms, 800 eV cutoff): 66 s (735 k-points) and 2.4 min (1,470 k-points) on 16 vCPUs (Intel Xeon).", "r²SCAN+rVV10 single point (9 atoms, 288 k-points): 21 s on 16 vCPUs (Intel Xeon).", "Together these used 62 vCPU-minutes."]}}